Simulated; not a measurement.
{"formula": "CuZn2InSe4", "space_group": "I-42m", "property": "point defect", "of": {"defect": "Mg on In's site"}, "method": {"name": "r²SCAN supercell at one k-point, searched from several starting structures in PBEsol, corrected for its size, and set against HSE06's band edges", "program": "VASP 6.6.1, with our DFT code for the band edges and the permittivity, and pydefect 0.10.1 for the correction", "known_error": "Twenty-four acceptors' levels were 0.26 eV from measured ones on average, and mostly too deep, and localised holes were up to 0.8 eV too deep; formation energies were 0.5 eV off for Schottky and Frenkel pairs, nearly all in halides, and a like calculation of neutral oxygen vacancies was 0.8 eV off."}, "notes": ["Charges from +1 to −1 were calculated, in a supercell of 48 atoms whose images lie 10.7 Å apart. There, at one mean-value k-point, away from Γ, VASP relaxed six defect structures with PBEsol, and then, with r²SCAN, the best at each charge that the defect held. A relaxation stops, often at its first step in the second functional, once it is predicted to gain under 4 meV more in the first or 8 meV in the second, and that gain is counted. One that runs out of steps may have up to 50 meV left. The size correction (after Kumagai and Oba) uses a static permittivity of 11.0 to 11.2 by axis.", "Only the nearest neighbours are listed, so longer bonds may be left out.", "The remaining notes are on the crystal's structure and ground state.", "r²SCAN puts Cu's and Ag's filled d levels too high, so such a compound's gap is typically 0.6 to 1.1 eV too narrow, and can close."], "caution": "Some of these results are doubtful; see the notes after them.", "structure": {"cell": {"a": 5.735, "c": 11.497}, "sites": [["Cu", "2a", 0, 0, 0], ["Zn", "4d", 0, 0.5, 0.25], ["In", "2b", 0, 0, 0.5], ["Se", "8i", 0.2356, 0.2356, 0.1284]], "relaxed_in": "r²SCAN", "starting_structure": "a calculated one from the Materials Project"}, "values": {"host_band_gap_eV": 1.43, "stable_charges": [0, -1], "further_charges_may_be_stable": true, "transition_levels": [{"charges": "0/-1", "above_valence_band_eV": 0.21, "below_conduction_band_eV": 1.23}], "formation_energy_with_fermi_level_at_valence_band_top_eV": {"0": 0.77, "-1": 0.97}, "formation_energy_with_fermi_level_in_mid_gap_eV": 0.26, "growth_for_these_energies": {"favours_the_defect": "most", "chemical_potentials_from_elements_at_0_K_eV": {"Mg": -2.49, "In": -1.32}, "in_equilibrium_with": ["the phases into which the crystal would decompose, in its place", "solid ZnSe from the Materials Project", "solid MgSe from the Materials Project", "solid Cu₂InSe₃ from OQMD"]}, "unpaired_electrons": {"0": 1, "-1": 0}}, "ground_state": {"method": "r²SCAN", "program": "our DFT code", "energy_above_hull_meV_per_atom": 5, "magnetic_order": "none"}, "notes_on_the_results": {"notes": ["Aligned by the mean electrostatic potential, HSE06's valence-band top lies 0.54 eV below r²SCAN's, and its conduction-band bottom 0.18 eV above r²SCAN's, whose gap is 0.71 eV with the supercell's settings. Unless it is said below, a deep level stays put while those edges move, so its depth changes by that edge's shift.", "At the level (0/−1) the hole is localised on and around one Cu (one with 4 Se neighbours), though it is at the point of spreading. Its energy is taken from the orbital that it empties, in the distorted cell with that orbital filled, since r²SCAN would spread it out, and moves with the valence-band top from r²SCAN to HSE06. In our tests holes that spread this far over their neighbours came out 0.2 to 0.3 eV too deep in a cell of the usual size. So this acceptor may really be shallow. It isn't known whether the defect can turn positive, since no starting structure put a second hole into the first one's distortion.", "At a charge of −1, it has 4 Se at 2.54 Å, where In had 4 Se at 2.60 Å. At a charge of 0 the defect has the localised hole. 29% of its orbital is on one Cu, with 27% on another Cu and 14% in all on two Se, up to 7.0 Å away. The first Cu's 4 bonds to Se, of 2.42 Å, change by between −0.01 and +0.02 Å. Farther out, one Mg at 4.02 Å moves most, by 0.08 Å.", "These energies put the crystal 5 meV per atom above its competing phases of other formulas, which is within the functional's error, so it is taken as level with them, which narrows the chemical potentials' range or fixes them.", "The following capture's numbers are only for information, and aren't settled, since the carrier is loosely trapped, and in GaN such a one's emission came out 0.8 eV too low. At a charge of 0 the defect can capture an electron from the conduction-band bottom, which frees 1.23 eV. The atoms then move, by 1.6 amu^½ Å in mass-weighted distance, and give 0.15 eV to phonons, so the emission peaks at 1.07 eV. Of that relaxation, 0.06 eV is the correction for the cell's size, mostly for the ions' polarisation beyond it. The motion and its forces are only those within the cell. By the forces that set off that motion, the phonons' mean energy is 23 meV, and so the Huang–Rhys factor is 6.6. That makes the band 0.14 eV wide at half its height in the cold, and 0.21 eV at 300 K. The two states' parabolas cross 1.9 eV up, which is the classical barrier to capture without light. Any error in HSE06's gap passes into these energies.", "With the Fermi level less than 0.46 eV below the conduction-band bottom its energy is below zero, so it would form until it had pushed the Fermi level back."]}, "run_times": {"this_property": ["Our DFT code, r²SCAN single point (8 atoms, 75 k-points): 10 s on 4 vCPUs (AMD EPYC).", "Our DFT code, HSE06 single point (8 atoms, 75 k-points): 33 s on 16 vCPUs (AMD EPYC).", "Our DFT code, r²SCAN single point with band energies (8 atoms, 5×5×5 k-mesh, bands at 4 k-points): 12 s on 4 vCPUs (AMD EPYC).", "Our DFT code, r²SCAN DFPT Γ-point phonons, permittivity and Born charges with their ground state (8 atoms, 200 k-points, further k-points of its own for the field's response): 70 s on 16 vCPUs (AMD EPYC).", "pydefect, finite-size charge corrections, 8 runs: 2 s each on 4 vCPUs, summing to 16 s.", "Its runs, timed or not, include those on the perfect crystal, and any on an element, but not those behind its hull of competing phases."]}}